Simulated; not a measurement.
{"formula": "LiTb2FeO6", "space_group": "R-3", "property": "Bader charges", "method": {"name": "r²SCAN+U (U = 2.5 eV on Fe), with Bader's analysis of the density", "program": "our DFT code", "known_error": "In our tests on ten compounds of lanthanides with 4f in the core, our DFT code's charge on the lanthanide was 0.03 to 0.08 e higher than VASP's, and no other element's differed by more."}, "notes": ["A Bader charge is not an oxidation state: in a salt it's usually smaller, and in an alloy it also counts how the atoms share the space.", "Our own script averages the atoms' charges, and gives any maximum of the density on a bond between two like atoms of a non-metal or metalloid to those atoms.", "The remaining notes are on the crystal's structure and ground state.", "Tb is calculated as trivalent, with its 4f electrons held in the core, so their moment and levels are left out. Its PAW file is pslibrary's, regenerated with an added f projector that was set by agreement with VASP.", "Tb's filled 4f level can really lie above the anions' bands, and narrow the gap greatly.", "In our tests on oxides, the gap in r²SCAN with a U missed measured ones by 0.5 eV on average, and was about as often too wide as too narrow.", "r²SCAN+U can choose the wrong magnetic order, or give one to a crystal that really has none."], "structure": {"cell": {"a": 5.373, "c": 12.458}, "sites": [["Li", "3a", 0, 0, 0], ["Tb", "6c", 0, 0, 0.2516], ["Fe", "3b", 0, 0, 0.5], ["O", "18f", 0.0204, 0.4297, 0.2498]], "relaxed_in": "r²SCAN+U (U = 2.5 eV on Fe)", "starting_structure": "a guess, made by putting other elements into another crystal's structure, and relaxing or resizing it with learned potentials"}, "values": {"mean_charges_e": {"Li": 0.89, "Tb": 2.21, "Fe": 1.99, "O": -1.22}, "mean_basin_volumes_Å3": {"Li": 2.6, "Tb": 13.4, "Fe": 5.9, "O": 11.4}}, "ground_state": {"method": "r²SCAN+U", "program": "our DFT code", "energy_above_hull_meV_per_atom": 41, "magnetic_order_without_4f_moments": "antiferromagnetic"}, "run_times": {"this_property": ["Our DFT code, r²SCAN+U single point with Bader charges (20 atoms, 216 k-points, spin-polarised): 24 s on 16 vCPUs (AMD EPYC)."]}}